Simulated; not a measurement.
{"material": "amorphous SiO₂/largely crystalline HfO₂ with an oxide layer of 75% Ba and 25% Dy", "family": "dipole layers between amorphous silica and largely crystalline hafnia", "design": {"dopant": "Ba", "codopant": "Dy", "share": 25}, "added_cations_1e14_per_cm2": {"Ba": 5.44, "Dy": 1.81}, "method": "Learned potentials made this structure. NEP89 quenched the two films, and PET-MAD relaxed them, and then, with every mass set to 25 u, melted the middle of the stack at 5000 K, held it at 3200 K for 4.5 ps, cooled it to 1400 K in 9 ps and then to 100 K, and relaxed it. r²SCAN in our DFT code at 500 eV (PAW, Γ point, dipole correction) then relaxed it for up to 12 steps, towards 0.12 eV/Å. Atoms tagged 0 stayed where the potentials put them, and those tagged 2 moved as one body. The undoped stacks' and crystalline oxides' values were calculated beforehand in our DFT code, with the same PAW files. A threshold shift is the vacuum step of a blank, which is the same stack with a layer of HfO₂, less this stack's. The learned potential is poor for open 4f shells, so it melted Y in place of Dy, and only the DFT relaxation tells the two apart. There Dy is trivalent, with its 4f electrons held in the core, so their levels are left out of the gap.", "check_against_measurements": "This method missed its check: for six elements, differences between mean shifts were 0.32 V off, where 0.25 was allowed and predicting no change gives 0.44. That supports a large change's direction, and not its size. The other quantities are unchecked. No measured shift was compared for Ba. Measured with Dy alone, in other stacks: about −0.25 V from a 1 nm cap, of which an unknown share reached the interface (Van Elshocht et al., Journal of Vacuum Science and Technology B 27, 209, 2009).", "limits": "There is no silicon channel, gate metal or fixed charge, and the layer was put at the interface by hand. The potentials have no explicit long-range electrostatics. PET-MAD's energies favour large dipoles more than r²SCAN's do, so it probably exaggerates differences between layers. The slab's free faces can set its gap. The melt's height is fixed by an assumed volume for each oxide, which the added thickness mostly repeats.", "note": "This is one small glass. Its step scatters from glass to glass by 0.6 to 1.2 V, depending on the layer, so only the mean of many is a prediction. A state's shares are as our DFT code divides it among the atoms, and another division would give other shares.", "caution": "Some of these results are doubtful; see the notes after them.", "zero_of_the_shifts": "The blank only adds HfO₂ to HfO₂, which should shift nothing, yet its vacuum step lies 0.26 ± 0.05 V from that of the stack with no layer, for an unknown cause. So the zero of these shifts is unsure by about that much, and those from the blank were mostly more negative than the measured ones.", "threshold_shift_of_all_cells_V": {"mean": -1.202, "standard_error": 0.08, "cells": 128, "mean_from_the_stack_with_no_layer": -0.937}, "r2SCAN": {"vacuum_step_hafnia_less_silica_eV": -1.656, "slab_gap_eV": 4.047, "highest_filled_state_shares": {"O": 0.92, "Si": 0.01, "Hf": 0.01, "Ba": 0.04, "Dy": 0.01}, "lowest_empty_state_shares": {"O": 0.4, "Si": 0.0, "Hf": 0.6, "Ba": 0.0, "Dy": 0.0}, "threshold_shift_V": 0.427, "largest_force_left_eV_per_angstrom": 0.117, "dopants": {"Ba": {"effective_coordination_number": 5.14, "oxygen_bond_angstrom": 2.668, "share_of_its_oxygens_on_Si": 0.55, "share_of_its_oxygens_on_Hf": 0.5}, "Dy": {"effective_coordination_number": 5.43, "oxygen_bond_angstrom": 2.243, "share_of_its_oxygens_on_Si": 0.58, "share_of_its_oxygens_on_Hf": 0.42}}, "Si_O_Si_bridges": 42, "oxygens_on_one_Si": 12, "O_O_bonds": 0}, "structure_from_the_learned_potentials": {"cell_angstrom": [10.5, 10.5, 30.0], "elements": "O Si O O Si Si O O O O O Si O Si O Si O O Si O O O O Si Si O Si O Si O Si O O O Si Si O O Si O O O Si O Si O Si Si Si O O O Si Si O O O Si O O O O O O O Si O O O O O O O O O Hf Hf O O O O O O O O Hf O O O O O O O Hf O O O O O O Hf Hf O O O O Hf O Hf Hf O O O Hf Hf O O O O Hf O O O Hf O Hf O O O Hf Hf Hf O Hf O Hf O Hf Hf Hf Hf O O Hf O O Ba Ba O O O Dy O Dy O Ba O Ba Ba O Ba", "tags": "10000011001001100010110110111100101010111001000100110000111000100000101021221112222212211222121221111221111112211112122111212222222222111122111111111111111111111", "positions_angstrom": [[8.431, 9.331, 9.809], [5.124, 1.172, 6.42], [5.323, 3.706, 8.758], [8.865, 1.651, 6.123], [7.66, 2.62, 6.642], [10.136, 1.412, 7.093], [7.64, 1.476, 12.696], [3.392, 0.418, 10.752], [8.237, 4.099, 6.39], [4.528, 6.225, 8.764], [0.16, 8.261, 12.478], [8.641, 9.618, 8.25], [7.549, 8.554, 5.398], [3.369, 0.303, 12.462], [3.443, 1.9, 12.809], [0.167, 6.698, 8.784], [8.772, 8.165, 7.548], [3.753, 8.69, 9.225], [2.723, 9.906, 9.624], [9.89, 0.076, 7.972], [0.68, 1.526, 10.239], [7.202, 9.542, 12.044], [0.75, 8.021, 7.988], [9.825, 7.064, 11.777], [0.641, 9.7, 11.849], [2.434, 0.303, 8.284], [7.447, 8.517, 10.806], [8.224, 7.309, 11.573], [0.155, 4.231, 12.4], [3.354, 4.293, 10.147], [5.025, 7.752, 8.809], [9.002, 6.321, 5.58], [6.157, 1.891, 10.51], [10.246, 2.674, 8.122], [7.331, 2.542, 11.496], [6.013, 2.256, 8.955], [1.761, 4.112, 12.687], [3.163, 4.462, 7.361], [10.093, 2.619, 9.831], [0.176, 3.925, 10.722], [8.394, 10.142, 14.337], [3.552, 1.296, 6.04], [1.809, 5.321, 7.059], [1.749, 10.456, 12.772], [9.44, 5.14, 6.608], [1.423, 5.681, 8.612], [2.34, 0.419, 6.674], [10.263, 5.984, 17.09], [8.935, 7.883, 5.94], [7.305, 10.165, 7.526], [1.384, 9.376, 10.414], [6.797, 3.826, 12.254], [4.047, 4.688, 8.753], [1.264, 8.144, 6.439], [5.156, 1.198, 8.058], [0.493, 4.634, 6.338], [6.158, 7.983, 9.986], [8.341, 0.014, 12.789], [8.623, 2.529, 10.495], [9.471, 5.82, 8.086], [0.996, 1.225, 6.268], [10.416, 8.448, 5.535], [10.043, 5.721, 12.597], [2.024, 6.709, 6.192], [6.22, 2.295, 5.93], [6.49, 9.203, 6.477], [7.465, 2.416, 8.246], [5.609, 8.139, 7.333], [10.392, 6.997, 10.288], [2.268, 9.375, 6.152], [9.742, 0.03, 11.973], [5.518, 10.246, 5.743], [4.416, 5.015, 24.552], [2.696, 6.725, 19.077], [6.901, 10.264, 22.784], [8.376, 3.264, 24.171], [6.701, 8.277, 18.982], [5.232, 8.509, 20.787], [8.135, 3.563, 19.36], [1.651, 3.261, 22.785], [4.419, 8.513, 24.548], [6.898, 3.265, 22.788], [9.623, 3.273, 22.584], [4.419, 1.514, 24.548], [0.339, 0.108, 18.72], [5.786, 5.015, 23.078], [4.376, 10.266, 22.591], [0.606, 3.112, 19.056], [8.021, 1.386, 17.342], [1.651, 6.761, 22.787], [1.976, 1.509, 24.598], [9.671, 1.516, 24.537], [8.5, 1.279, 20.387], [0.538, 5.012, 23.07], [3.201, 3.757, 18.574], [7.23, 8.516, 24.599], [1.976, 5.009, 24.6], [0.476, 1.466, 20.99], [2.674, 1.464, 17.156], [5.664, 1.568, 20.926], [1.604, 5.016, 19.208], [0.541, 8.51, 23.068], [4.372, 6.766, 22.593], [5.378, 6.71, 18.722], [8.508, 8.944, 19.753], [5.783, 10.382, 18.827], [7.123, 1.713, 18.968], [5.196, 1.535, 16.309], [4.224, 0.075, 17.276], [0.541, 1.51, 23.067], [7.232, 1.513, 24.598], [3.155, 10.138, 19.008], [3.153, 1.661, 20.49], [9.87, 10.252, 20.426], [4.323, 3.372, 20.402], [1.976, 8.512, 24.599], [4.095, 9.047, 16.188], [6.9, 6.764, 22.789], [1.654, 10.262, 22.782], [9.544, 6.954, 20.423], [5.615, 3.114, 18.752], [6.01, 4.388, 16.391], [9.669, 5.017, 24.544], [9.679, 3.071, 20.468], [9.671, 8.513, 24.539], [8.377, 6.762, 24.172], [4.371, 3.27, 22.593], [9.624, 6.765, 22.583], [7.229, 5.014, 24.602], [3.122, 3.26, 24.177], [8.377, 10.263, 24.169], [5.788, 1.514, 23.077], [9.627, 10.265, 22.583], [3.123, 10.26, 24.175], [0.304, 8.486, 20.975], [4.436, 3.306, 16.879], [2.953, 4.888, 20.807], [4.222, 6.558, 20.385], [3.123, 6.76, 24.177], [5.789, 8.515, 23.076], [4.457, 10.476, 20.488], [0.067, 5.041, 20.858], [7.757, 6.587, 19.721], [1.794, 1.435, 18.988], [7.152, 8.374, 17.142], [1.077, 4.979, 17.121], [9.392, 9.522, 16.659], [6.075, 8.851, 14.55], [10.42, 6.438, 18.728], [3.445, 4.153, 15.404], [8.834, 5.265, 16.893], [7.035, 5.086, 18.21], [4.329, 9.767, 13.12], [2.303, 2.678, 10.985], [0.164, 7.281, 16.241], [2.826, 6.845, 16.438], [9.933, 3.256, 13.444], [1.532, 2.603, 14.889], [4.466, 4.369, 12.991], [5.517, 5.013, 20.911], [7.846, 2.906, 15.109]]}, "structure_after_r2SCAN": {"cell_angstrom": [10.5, 10.5, 30.0], "elements": "O Si O O Si Si O O O O O Si O Si O Si O O Si O O O O Si Si O Si O Si O Si O O O Si Si O O Si O O O Si O Si O Si Si Si O O O Si Si O O O Si O O O O O O O Si O O O O O O O O O Hf Hf O O O O O O O O Hf O O O O O O O Hf O O O O O O Hf Hf O O O O Hf O Hf Hf O O O Hf Hf O O O O Hf O O O Hf O Hf O O O Hf Hf Hf O Hf O Hf O Hf Hf Hf Hf O O Hf O O Ba Ba O O O Dy O Dy O Ba O Ba Ba O Ba", "tags": "10000011001001100010110110111100101010111001000100110000111000100000101021221112222212211222121221111221111112211112122111212222222222111122111111111111111111111", "positions_angstrom": [[8.46, 9.289, 9.797], [5.124, 1.172, 6.42], [5.323, 3.706, 8.758], [8.865, 1.651, 6.123], [7.66, 2.62, 6.642], [10.136, 1.412, 7.093], [7.677, 1.47, 12.642], [3.399, 0.408, 10.726], [8.237, 4.099, 6.39], [4.528, 6.225, 8.764], [0.217, 8.232, 12.476], [8.641, 9.618, 8.25], [7.549, 8.554, 5.398], [3.416, 0.259, 12.434], [3.485, 1.851, 12.786], [0.167, 6.698, 8.784], [8.772, 8.165, 7.548], [3.753, 8.69, 9.225], [2.726, 9.901, 9.61], [9.89, 0.076, 7.972], [0.703, 1.507, 10.226], [7.171, 9.59, 11.942], [0.75, 8.021, 7.988], [9.838, 7.059, 11.783], [0.671, 9.675, 11.824], [2.434, 0.303, 8.284], [7.454, 8.503, 10.78], [8.228, 7.339, 11.637], [0.197, 4.214, 12.306], [3.351, 4.278, 10.135], [5.025, 7.752, 8.809], [9.002, 6.321, 5.58], [6.168, 1.907, 10.51], [10.246, 2.674, 8.122], [7.386, 2.544, 11.451], [6.013, 2.256, 8.955], [1.798, 4.089, 12.595], [3.163, 4.462, 7.361], [10.128, 2.604, 9.808], [0.195, 3.936, 10.642], [8.414, 10.052, 14.213], [3.552, 1.296, 6.04], [1.809, 5.321, 7.059], [1.783, 10.415, 12.755], [9.44, 5.14, 6.608], [1.423, 5.681, 8.612], [2.34, 0.419, 6.674], [10.388, 5.805, 16.758], [8.935, 7.883, 5.94], [7.305, 10.165, 7.526], [1.399, 9.348, 10.392], [6.919, 3.858, 12.194], [4.047, 4.688, 8.753], [1.264, 8.144, 6.439], [5.156, 1.198, 8.058], [0.493, 4.634, 6.338], [6.166, 7.939, 9.985], [8.345, 0.002, 12.695], [8.66, 2.477, 10.45], [9.471, 5.82, 8.086], [0.996, 1.225, 6.268], [10.416, 8.448, 5.535], [10.082, 5.697, 12.564], [2.024, 6.709, 6.192], [6.22, 2.295, 5.93], [6.49, 9.203, 6.477], [7.465, 2.416, 8.246], [5.609, 8.139, 7.333], [10.34, 7.015, 10.272], [2.268, 9.375, 6.152], [9.76, -0.018, 11.904], [5.518, 10.246, 5.743], [4.614, 4.854, 24.196], [2.872, 6.555, 18.715], [7.098, 10.103, 22.428], [8.573, 3.104, 23.815], [6.883, 8.148, 18.644], [5.433, 8.358, 20.444], [8.295, 3.424, 19.098], [1.848, 3.1, 22.43], [4.616, 8.352, 24.193], [7.095, 3.104, 22.433], [9.82, 3.112, 22.228], [4.616, 1.353, 24.193], [0.554, -0.07, 18.377], [5.983, 4.854, 22.723], [4.573, 10.105, 22.236], [0.776, 2.947, 18.697], [8.261, 1.271, 17.082], [1.848, 6.6, 22.432], [2.174, 1.348, 24.243], [9.868, 1.355, 24.182], [8.708, 1.118, 20.056], [0.735, 4.851, 22.715], [3.367, 3.588, 18.255], [7.428, 8.354, 24.244], [2.173, 4.848, 24.245], [0.691, 1.296, 20.63], [2.843, 1.328, 16.836], [5.869, 1.416, 20.581], [1.779, 4.858, 18.868], [0.738, 8.349, 22.712], [4.57, 6.606, 22.237], [5.559, 6.581, 18.391], [8.732, 8.802, 19.322], [5.978, 10.245, 18.485], [7.312, 1.576, 18.675], [5.395, 1.442, 16.0], [4.409, -0.028, 16.942], [0.738, 1.35, 22.712], [7.429, 1.352, 24.243], [3.349, 10.0, 18.676], [3.362, 1.51, 20.165], [10.066, 10.085, 20.067], [4.504, 3.226, 20.065], [2.174, 8.351, 24.243], [4.258, 8.915, 15.917], [7.097, 6.603, 22.433], [1.851, 10.101, 22.426], [9.734, 6.801, 20.077], [5.801, 2.982, 18.419], [6.124, 4.358, 16.115], [9.867, 4.856, 24.189], [9.87, 2.913, 20.121], [9.868, 8.352, 24.184], [8.574, 6.602, 23.816], [4.568, 3.109, 22.238], [9.821, 6.604, 22.227], [7.426, 4.853, 24.246], [3.319, 3.099, 23.822], [8.574, 10.102, 23.813], [5.985, 1.353, 22.721], [9.824, 10.104, 22.227], [3.32, 10.099, 23.819], [0.497, 8.328, 20.627], [4.606, 3.197, 16.572], [3.136, 4.738, 20.465], [4.406, 6.412, 20.03], [3.32, 6.599, 23.822], [5.986, 8.354, 22.721], [4.657, 10.329, 20.14], [0.273, 4.886, 20.509], [7.931, 6.476, 19.426], [1.984, 1.272, 18.683], [7.325, 8.201, 16.809], [1.207, 4.803, 16.77], [9.58, 9.376, 16.388], [6.228, 8.598, 14.345], [10.589, 6.267, 18.384], [3.567, 4.091, 15.164], [8.962, 5.081, 16.604], [7.173, 4.947, 17.966], [4.379, 9.673, 12.999], [2.343, 2.619, 10.972], [0.272, 7.103, 15.908], [2.907, 6.745, 16.081], [9.983, 3.18, 13.286], [1.538, 2.644, 14.832], [4.548, 4.362, 12.807], [5.714, 4.863, 20.541], [7.971, 2.883, 14.953]]}, "notes_on_the_results": {"known_limit": "Where our DFT code holds a lanthanide's 4f shell in the core, it uses pslibrary's PAW files with an added f projector. That projector was set by agreement with VASP, so a repeat in VASP isn't wholly independent. "}, "run_times": ["melt and quench of 2 cells with the learned potential PET-MAD, 64 runs (161 atoms): 2,192 to 5,043 s each on 4 vCPUs (AMD EPYC, Intel Xeon).", "r²SCAN relaxation in our DFT code, 128 runs (161 atoms): 113 to 1,314 s each on 16 vCPUs (AMD EPYC, Intel Xeon).", "HSE06 single point in our DFT code, 4 runs (161 atoms): 537 to 1,134 s each on 16 vCPUs (AMD EPYC, Intel Xeon)."]}